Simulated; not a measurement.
{"series": "Exchange of hydroxide, oxide or water for HF, to give Sb(III) with n × fluoride, at a net charge of −1", "what_changes": "the number of ligands, n", "about": "These values are gathered from the members' own records, and the series may have further members that aren't given here. A pair of members is compared in the methods that have both. The methods disagree on it if two put it in opposite orders, each by more than any stated margin, and it's otherwise too close to tell if one is within that margin. Signs are counted likewise. A percentage is null where the mean size is within the margin. Agreement between methods doesn't show that they're right.", "quantities": [{"quantity": "log₁₀ K of exchange, with 12 outer waters", "methods_and_checks": ["Single points in def2-TZVPD and SMD water, with any CCSD(T) in a local approximation (DLPNO) and near its basis limit, on B3LYP-D4's structures and vibrations of the lowest forms that a learned potential proposed, at 25 °C. Any CCSD(T) has ωB97M-V's outer waters. All methods share their arrangements, which scatter by about 6 kJ/mol a solute, so small differences between members may be chance. We found too few measured constants of this sort to check it. As a rough guide, this is the check of our binding constants. Against 553 binding constants that were measured, or follow from measured constants, ωB97M-V's values with 12 outer waters were 2.5 powers of ten off on average (50% of their mean size), with a mean error of +1.8."], "members": [{"member": "n = 1", "note": "[Sb(OH)₄]⁻ + HF ⇌ [SbF(OH)₃]⁻ + H₂O.", "ωB97M-V": 9.6, "PBE0-D3(BJ)": 8.3, "r²SCAN-D4": 7.6, "CCSD(T)": 8.7}, {"member": "n = 2", "note": "[SbF(OH)₃]⁻ + HF ⇌ [SbF₂(OH)₂]⁻ + H₂O.", "ωB97M-V": 6.1, "PBE0-D3(BJ)": 5.0, "r²SCAN-D4": 5.0, "CCSD(T)": 5.6}, {"member": "n = 3", "note": "[SbF₂(OH)₂]⁻ + HF ⇌ [SbF₃(OH)]⁻ + H₂O.", "ωB97M-V": 2.6, "PBE0-D3(BJ)": 1.7, "r²SCAN-D4": 0.6, "CCSD(T)": 1.9}, {"member": "n = 4", "note": "[SbF₃(OH)]⁻ + HF ⇌ [SbF₄(H₂O)]⁻.", "ωB97M-V": 6.5, "PBE0-D3(BJ)": 4.5, "r²SCAN-D4": 5.7, "CCSD(T)": 5.2}], "agreement": {"margin": 0.5, "all methods": {"on_each_member's_sign": {"agree": 4, "disagree": 0}, "on_each_pair's_order": {"agree": 5, "disagree": 0, "too_close_to_tell": 1}}, "PBE0-D3(BJ) against ωB97M-V": {"on_each_member's_sign": {"agree": 4, "disagree": 0}, "on_each_pair's_order": {"agree": 5, "disagree": 0, "too_close_to_tell": 1}, "mean_difference": -1.32, "mean_absolute_difference_as_percent_of_the_mean_size": 21.4, "mean_absolute_difference_in_changes_between_members_as_percent_of_their_mean_size": 16.4}, "r²SCAN-D4 against ωB97M-V": {"on_each_member's_sign": {"agree": 4, "disagree": 0}, "on_each_pair's_order": {"agree": 5, "disagree": 0, "too_close_to_tell": 1}, "mean_difference": -1.47, "mean_absolute_difference_as_percent_of_the_mean_size": 23.8, "mean_absolute_difference_in_changes_between_members_as_percent_of_their_mean_size": 21.0}, "CCSD(T) against ωB97M-V": {"on_each_member's_sign": {"agree": 4, "disagree": 0}, "on_each_pair's_order": {"agree": 5, "disagree": 0, "too_close_to_tell": 1}, "mean_difference": -0.85, "mean_absolute_difference_as_percent_of_the_mean_size": 13.7, "mean_absolute_difference_in_changes_between_members_as_percent_of_their_mean_size": 12.1}}}, {"quantity": "log₁₀ K of exchange, with no outer waters", "methods_and_checks": ["Single points in def2-TZVPD and SMD water, with any CCSD(T) in a local approximation (DLPNO) and near its basis limit, on B3LYP-D4's structures and vibrations of the lowest forms that a learned potential proposed, at 25 °C. Each species' form was chosen by ωB97M-V, allowing for outer waters, and so needn't be its lowest without them, or in another method. We found too few measured constants of this sort to check it. As a rough guide, this is the check of our binding constants. Against 553 binding constants that were measured, or follow from measured constants, ωB97M-V's values with no outer waters were 9.3 powers of ten off on average (185% of their mean size), with a mean error of +9.3."], "members": [{"member": "n = 1", "note": "[Sb(OH)₄]⁻ + HF ⇌ [SbF(OH)₃]⁻ + H₂O.", "ωB97M-V": 12.1, "PBE0-D3(BJ)": 11.7, "r²SCAN-D4": 12.0, "LC-ωPBE-D3(BJ)": 12.7, "CCSD(T)": 11.1}, {"member": "n = 2", "note": "[SbF(OH)₃]⁻ + HF ⇌ [SbF₂(OH)₂]⁻ + H₂O.", "ωB97M-V": 10.0, "PBE0-D3(BJ)": 9.7, "r²SCAN-D4": 10.2, "LC-ωPBE-D3(BJ)": 10.3, "CCSD(T)": 9.5}, {"member": "n = 3", "note": "[SbF₂(OH)₂]⁻ + HF ⇌ [SbF₃(OH)]⁻ + H₂O.", "ωB97M-V": 7.4, "PBE0-D3(BJ)": 7.1, "r²SCAN-D4": 7.6, "LC-ωPBE-D3(BJ)": 7.6, "CCSD(T)": 6.7}, {"member": "n = 4", "note": "[SbF₃(OH)]⁻ + HF ⇌ [SbF₄(H₂O)]⁻.", "ωB97M-V": 3.4, "PBE0-D3(BJ)": 3.1, "r²SCAN-D4": 3.9, "LC-ωPBE-D3(BJ)": 3.1, "CCSD(T)": 2.1}], "agreement": {"margin": 0.5, "all methods": {"on_each_member's_sign": {"agree": 4, "disagree": 0}, "on_each_pair's_order": {"agree": 6, "disagree": 0}}, "PBE0-D3(BJ) against ωB97M-V": {"on_each_member's_sign": {"agree": 4, "disagree": 0}, "on_each_pair's_order": {"agree": 6, "disagree": 0}, "mean_difference": -0.325, "mean_absolute_difference_as_percent_of_the_mean_size": 4.0, "mean_absolute_difference_in_changes_between_members_as_percent_of_their_mean_size": 1.0}, "r²SCAN-D4 against ωB97M-V": {"on_each_member's_sign": {"agree": 4, "disagree": 0}, "on_each_pair's_order": {"agree": 6, "disagree": 0}, "mean_difference": 0.2, "mean_absolute_difference_as_percent_of_the_mean_size": 3.0, "mean_absolute_difference_in_changes_between_members_as_percent_of_their_mean_size": 6.3}, "LC-ωPBE-D3(BJ) against ωB97M-V": {"on_each_member's_sign": {"agree": 4, "disagree": 0}, "on_each_pair's_order": {"agree": 6, "disagree": 0}, "mean_difference": 0.2, "mean_absolute_difference_as_percent_of_the_mean_size": 4.3, "mean_absolute_difference_in_changes_between_members_as_percent_of_their_mean_size": 9.8}, "CCSD(T) against ωB97M-V": {"on_each_member's_sign": {"agree": 4, "disagree": 0}, "on_each_pair's_order": {"agree": 6, "disagree": 0}, "mean_difference": -0.875, "mean_absolute_difference_as_percent_of_the_mean_size": 10.6, "mean_absolute_difference_in_changes_between_members_as_percent_of_their_mean_size": 9.4}}}, {"quantity": "the product's shortest bond from the centre to that ligand, in Å", "methods_and_checks": ["B3LYP-D4 in C-PCM water, with no outer waters. Each species' form was chosen by ωB97M-V, allowing for outer waters, and so needn't be its lowest without them, or in another method."], "members": [{"member": "n = 1", "note": "In [SbF(OH)₃]⁻.", "B3LYP-D4": 2.207}, {"member": "n = 2", "note": "In [SbF₂(OH)₂]⁻.", "B3LYP-D4": 2.123}, {"member": "n = 3", "note": "In [SbF₃(OH)]⁻.", "B3LYP-D4": 2.011}, {"member": "n = 4", "note": "In [SbF₄(H₂O)]⁻.", "B3LYP-D4": 1.998}]}]}